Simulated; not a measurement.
{"formula": "KBi2", "space_group": "Fd-3m", "property": "optical response and colour of a metal", "method": {"name": "r²SCAN+rVV10", "program": "dft", "known_error": "In our tests on 21 metals, its reflectance near 633 nm missed the measured one by 4 percentage points in the median, but by 19 to 28 in copper, TiN and AuAl₂, and in an earlier test by 38 in VN."}, "notes": ["The spectrum is that of independent particles, without local fields or spin–orbit coupling. The free electrons' damping isn't calculated, but taken as 0.1 eV. The transitions between bands are smeared by 0.1 eV, and their lifetimes, which would smooth peaks and dips, are left out.", "A reflectance is a flat surface's at normal incidence, and the colour is that of its mirror reflection in daylight. They and ε are means over polarisations. The film is free-standing and has that mean ε, and the sunlight is AM1.5G. The sphere is far smaller than the wavelength, and a value for a range is a mean over photon energy.", "The lowest plasmon is taken as the first energy at which ε₁ rises through zero with an ε₂ under 2, or under 5 if that zero is sharp. The strongest peak of energy loss can lie far higher."], "caution": "The crystal's structure or ground state is in some doubt; see the notes after the results.", "structure": {"origin_choice": 2, "cell": {"a": 9.459}, "sites": [["K", "8a", 0.125, 0.125, 0.125], ["Bi", "16d", 0.5, 0.5, 0.5]], "relaxed_in": "r²SCAN+rVV10", "starting_structure": "a calculated one from the Materials Project"}, "values": {"unscreened_plasma_energy_of_free_electrons_eV": 6.66, "lowest_plasmon_eV": 3.82, "interband_onset_eV": null, "width_of_clear_window_above_plasmon_eV": 0.0, "reflectance_percent": {"450 nm": 80, "550 nm": 88, "633 nm": 91, "650 nm": 92}, "permittivity_at_633_nm": {"ε1": -16, "ε2": 3.0}, "interband_ε2": {"0.5 eV": 132, "0.75 eV": 53, "1 eV": 24, "1.25 eV": 10, "1.5 eV": 5.2, "2 eV": 2.3, "3 eV": 1.5, "5 eV": 8.1}, "plasmonic_quality_−ε1/ε2_at_633_nm": 5.2, "colour_CIELAB": {"L*": 95, "a*": 0, "b*": 6, "C*": 6}, "sunlight_absorbed_by_an_opaque_piece_percent": 12, "daylight_through_a_10_nm_film_percent": 56, "absorption_of_a_small_sphere_in_water_um2_per_um3": {"400 to 700 nm": 48, "700 to 1350 nm": 1.2}, "mean_interband_ε2_from_800_to_2500_nm": 38}, "ground_state": {"method": "r²SCAN+rVV10", "program": "dft", "energy_above_hull_meV_per_atom": 0, "magnetic_order": "none"}, "notes_on_the_results": {"notes": ["With the transitions between bands, the lowest plasmon lies at 3.82 eV, where the mean ε₁ rises through zero and ε₂, with the free electrons' part, is 1.7.", "Up to 8 eV, the mean ε₂ of the transitions between bands has local peaks of 134 at 0.5 eV and 11 at 5.3 eV. It is already over 1 at 0.3 eV, the lowest energy that is looked at, so no onset is given. It is over 1 at the plasmon, so no clear window, in which it would stay under 1, opens there.", "Between 0.5 and 5 eV, a small sphere of it in water absorbs with its most prominent peak at 3.12 eV, where its cross-section for each volume is 212 μm² per μm³ and ε is −3.4 + 1.6i. The sphere's plasmon needs ε₁ near −3.5 and a small ε₂.", "The remaining notes are on the crystal's structure and ground state.", "Learned potentials relaxed some other structures of this formula and put them higher, and DFT didn't calculate them, so one may still be lower."]}, "run_times": {"this_property": ["r²SCAN+rVV10 single point with independent-particle optics (6 atoms, 7×7×7 k-mesh, 57 empty bands): 5.4 min on 4 vCPUs (AMD EPYC)."]}}